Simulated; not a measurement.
{"formula": "MgIrCuSn", "space_group": "F-43m", "property": "relaxed structure and formation energy", "method": {"name": "r²SCAN", "program": "our DFT code", "known_error": "On alloys and other crystals with few anions or none in our tests, it missed measured formation enthalpies by 0.05 eV per atom and volumes by 1.5% on average. Its competing phases and elements may have used any of our builds. Put on one zero, their energies agreed within 0.13 meV per atom in nine of ten, but about one magnetic run in fifty ended in another state."}, "notes": ["A learned potential took the relaxation's first steps, and DFT finished it. No distortion of lower symmetry was looked for, except any that an order of spins or orbitals brings, so the crystal may be unstable against one.", "The values with spin–orbit coupling rest on a further run, with no atom moved. All the others leave it out. In our tests on six compounds, our DFT code and VASP differed by 0.01 eV per atom on average in the coupling's effect on the formation energy.", "The hull is built from a list of measured and predicted phases of these elements, in the same method. Most of those were relaxed by a learned potential and then loosely by DFT, which in a few left the potential's cell as it was.", "In our tests the cohesive energies of 22 transition metals missed by 0.4 eV per atom on average, and a compound carries its elements' errors in proportion.", "The states at the Fermi level are averaged over about 0.1 eV.", "The formation energy is relative to hcp Mg, fcc Ir, fcc Cu and grey Sn.", "Our list of phases has no other structure of this formula, so none was compared.", "r²SCAN puts grey tin, the reference for Sn, about 0.1 eV per atom too far below white tin, the metal (against the real difference in Mehl et al., arXiv:2010.07168). So a metal's formation energy can be about 0.1 eV too high for each Sn atom, as our fit to measured intermetallics also finds, with a wide scatter. That changes its energy above the hull only where elemental Sn is a competing phase."], "structure": {"cell": {"a": 6.326}, "sites": [["Mg", "4a", 0, 0, 0], ["Ir", "4c", 0.25, 0.25, 0.25], ["Cu", "4d", 0.75, 0.75, 0.75], ["Sn", "4b", 0.5, 0.5, 0.5]], "relaxed_in": "r²SCAN", "before_relaxation": {"source": "a calculated one from the Open Quantum Materials Database", "space_group": "F-43m", "cell": {"a": 6.399}, "sites": [["Mg", "4a", 0, 0, 0], ["Ir", "4c", 0.25, 0.25, 0.25], ["Cu", "4d", 0.75, 0.75, 0.75], ["Sn", "4b", 0.5, 0.5, 0.5]]}}, "values": {"formation_energy_eV_per_atom": -0.199, "energy_above_hull_meV_per_atom": 106, "cohesive_energy_eV_per_atom": 4.2, "band_gap_eV": 0.0, "states_at_fermi_level_per_eV_per_atom": 0.38, "unenhanced_sommerfeld_coefficient_mJ_per_K2_per_mol_of_atoms": 0.89, "density_g_per_cm3": 10.46, "volume_Å3_per_atom": 15.82, "magnetic_order": "none", "formation_energy_with_spin_orbit_eV_per_atom": -0.183, "band_gap_with_spin_orbit_eV": 0.0, "states_at_fermi_level_with_spin_orbit_per_eV_per_atom": 0.39, "dimensions_of_bonding": 3, "is_polar": false, "nearest_neighbours_Å": {"Ir–Sn": 2.74, "Mg–Cu": 2.74, "Mg–Ir": 2.74}, "neighbours": {"Mg": "4 Ir at 2.74 Å, 4 Cu at 2.74 Å and 6 Sn at 3.16 Å", "Ir": "4 Sn at 2.74 Å, 4 Mg at 2.74 Å and 6 Cu at 3.16 Å", "Cu": "4 Mg at 2.74 Å, 4 Sn at 2.74 Å and 6 Ir at 3.16 Å", "Sn": "4 Ir at 2.74 Å, 4 Cu at 2.74 Å and 6 Mg at 3.16 Å"}, "lowest_mixture_of_other_formulas": [{"formula": "Mg2IrSn", "space_group": "P6_3/mmc", "share_of_atoms": 0.375, "formation_energy_eV_per_atom": -0.452, "structure_is_from": "OQMD"}, {"formula": "Cu", "share_of_atoms": 0.25}, {"formula": "IrSn2", "space_group": "Fm-3m", "share_of_atoms": 0.188, "formation_energy_eV_per_atom": -0.298, "structure_is_from": "the Materials Project"}, {"formula": "Mg2Ir3Sn", "space_group": "P-3m1", "share_of_atoms": 0.188, "formation_energy_eV_per_atom": -0.427, "structure_is_by_analogy": true}], "energy_above_that_mixture_meV_per_atom": 106}, "notes_on_the_results": {"notes": ["No lower state came from starting with parallel or opposed spins."]}, "run_times": {"relaxation_and_ground_state": ["The learned potential PET-MAD, first guess at the structure, which DFT may not use (4 atoms): 14 s on 4 vCPUs (AMD EPYC).", "Our DFT code, r²SCAN single point, 7 runs: from 5 s (4 atoms, 8×8×8 k-mesh, light settings) to 31 s (8 atoms, 256 k-points, spin-polarised, light settings) on 4 vCPUs (Intel Xeon), summing to 86 s.", "Our DFT code, r²SCAN relaxation, 2 runs (4 atoms): 11 s (9×9×9 k-mesh, 4 steps) and 15 s (15×15×15 k-mesh, 2 steps) on 4 vCPUs (Intel Xeon).", "Our DFT code, r²SCAN single point with band energies (4 atoms, 9×9×9 k-mesh, bands at 132 k-points): 12 s on 4 vCPUs (Intel Xeon).", "Our DFT code, r²SCAN single point with density of states (4 atoms, 13×13×13 k-mesh): 14 s on 4 vCPUs (Intel Xeon).", "Our DFT code, r²SCAN+SOC single point with density of states (4 atoms, 13×13×13 k-mesh): 12 s on 16 vCPUs (Intel Xeon).", "Together these used 13 vCPU-minutes."]}}